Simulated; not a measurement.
{"material": "amorphous Ta₄₂Hf₃₀Sr₁₅Zr₁₃ oxide", "nominal_atomic_percent": {"Hf": 9.8, "O": 67.32, "Sr": 4.9, "Ta": 13.73, "Zr": 4.25}, "how_its_cells_were_made": "The learned potential PET-MAD-S 1.6 cooled 6 melts of about 102 atoms (starting temperature 4400 to 4500 K) at 96 to 99 K/ps, with its pressure corrected to DFT's, to 45% of their starting temperature, and then to 300 K in a few ps. VASP, in r²SCAN+rVV10 without spin, then relaxed each glass's atoms and volume at 0 K. Springs kept the hot anions from pairing. So fast a quench leaves more disorder than a real glass has, and the composition may really crystallise or unmix.", "cell": "Number 3 of 6. One cell's values scatter about the glass's.", "atoms_in_the_cell": {"Hf": 10, "O": 70, "Sr": 5, "Ta": 14, "Zr": 5}, "structure": {"method": "A learned potential's quench, last relaxed in r²SCAN+rVV10 by our DFT code.", "cubic_cell_side_angstrom": 11.312, "positions_angstrom": {"Hf": [[3.1, 1.8, 1.52], [8.11, 4.5, 9.38], [6.94, 10.36, 8.98], [9.58, 10.23, 0.08], [6.45, 10.66, 1.63], [1.37, 5.38, 5.93], [3.35, 7.19, 7.6], [3.22, 9.69, 2.06], [6.42, 1.74, 7.18], [11.15, 5.59, 8.86]], "O": [[7.32, 2.01, 5.35], [2.41, 3.87, 7.39], [2.27, 1.37, 5.93], [10.38, 7.8, 1.84], [6.49, 3.67, 3.28], [0.17, 0.18, 4.59], [0.7, 2.04, 8.57], [1.83, 2.32, 11.27], [1.0, 4.41, 10.02], [9.54, 5.83, 10.14], [4.4, 1.87, 11.09], [1.21, 1.77, 2.91], [10.94, 3.36, 1.18], [7.65, 1.26, 1.13], [7.5, 3.53, 7.58], [0.16, 9.51, 11.09], [2.24, 8.88, 8.05], [9.37, 1.65, 7.21], [4.87, 1.24, 5.71], [4.94, 3.8, 5.42], [3.07, 6.38, 5.71], [8.06, 9.62, 1.27], [8.58, 5.8, 7.69], [3.54, 4.34, 10.1], [2.91, 7.81, 1.29], [10.73, 2.83, 5.36], [11.08, 10.66, 8.5], [4.39, 0.05, 1.47], [6.48, 0.44, 3.33], [2.08, 3.7, 4.83], [7.08, 6.3, 9.71], [7.59, 8.69, 7.98], [0.88, 5.83, 1.36], [5.51, 6.78, 4.2], [6.69, 9.38, 4.55], [3.86, 7.19, 9.72], [10.26, 1.07, 11.14], [7.0, 11.16, 7.11], [0.77, 7.15, 10.21], [4.16, 2.24, 3.2], [5.28, 6.24, 0.38], [6.75, 1.34, 9.1], [10.43, 7.6, 8.2], [2.77, 0.61, 9.36], [9.91, 3.71, 8.7], [5.24, 8.95, 1.71], [4.87, 5.72, 7.96], [4.89, 10.6, 8.82], [8.73, 6.1, 3.3], [3.38, 9.64, 11.07], [4.65, 8.5, 6.57], [1.52, 6.31, 7.76], [10.95, 4.86, 6.88], [6.21, 3.93, 10.13], [8.69, 11.0, 9.75], [8.6, 4.39, 5.22], [9.69, 8.7, 4.57], [2.75, 3.87, 1.67], [8.43, 4.27, 1.39], [3.73, 9.58, 3.98], [6.07, 8.75, 10.4], [9.22, 2.48, 3.0], [4.37, 2.32, 7.91], [8.46, 2.87, 10.63], [10.16, 11.1, 2.0], [6.13, 11.2, 10.96], [9.04, 8.45, 10.41], [2.0, 0.01, 1.53], [1.17, 9.31, 2.69], [0.31, 6.36, 4.49]], "Sr": [[8.51, 10.87, 5.2], [6.58, 5.58, 6.18], [8.08, 6.93, 0.84], [3.99, 5.04, 3.38], [3.33, 10.73, 7.0]], "Ta": [[4.13, 11.24, 10.41], [8.57, 7.41, 8.87], [5.14, 8.51, 4.73], [0.49, 11.07, 2.75], [4.97, 5.42, 9.84], [9.32, 2.35, 0.97], [10.2, 7.27, 3.65], [3.55, 2.87, 6.28], [0.92, 2.03, 4.76], [8.32, 4.09, 3.29], [1.2, 4.15, 0.58], [4.67, 8.01, 11.29], [9.45, 3.54, 6.77], [5.81, 1.96, 4.14]], "Zr": [[0.5, 8.89, 9.03], [10.34, 1.13, 8.95], [2.41, 2.68, 9.3], [6.51, 2.01, 10.87], [0.88, 7.74, 0.79]]}}, "density": {"method": "The volume that VASP's r²SCAN+rVV10 gave after the learned potential's quench.", "known_error": "It was 4% from the measured density (root mean square) in 45 oxide glasses and dense films.", "g_per_cm3": 7.26}, "thermal_conductivity": {"method": "Calculated by the harmonic theory of Allen and Feldman, in r²SCAN+rVV10 without spin, by our plane-wave PAW DFT code. That relaxed the cell's atoms again at its volume, to 0.003 eV/Å, and found its force constants by perturbation theory, at 500 eV and Γ. They were interpolated to 4×4×4 wavevectors, with the long-ranged forces of the Born charges. A mode's diffusivity sums its couplings to the others by the heat flux, and we gave that sum's delta function a Gaussian's standard deviation of 1 meV, which is four spacings of the lower half of the modes. The modes have Bose–Einstein statistics, and the structure is frozen at every temperature. Anharmonicity, the long free paths of sound waves, any electrons' heat and a film's interfaces are left out.", "known_error": "It usually reads low, and it failed its check on films. For about 55 bulk oxide glasses at room temperature, it gave a median 0.8 of the measured value, and 0.65 to 1.1 for eight in ten. About a quarter of those were measured as diffusivities, which we multiplied by our own heat capacities. For 19 oxide and nitride films the median was 0.8 too, but that range was 0.5 to 1.6, and it predicted the changes between one laboratory's films no better than assuming none. In–Zn and In–Ga–Zn oxides read 0.45 to 0.75, and no oxide of Hf or Zr could be checked. Other temperatures are nearly unchecked, and the cold values can be much lower still, as Si₃N₄'s was at 100 K.", "at_300_k_w_per_m_k": 0.672, "along_x_y_and_z_at_300_k_w_per_m_k": [0.688, 0.718, 0.61], "by_temperature_w_per_m_k": {"100 K": 0.353, "150 K": 0.47, "200 K": 0.558, "250 K": 0.624, "300 K": 0.672, "400 K": 0.734, "500 K": 0.77, "600 K": 0.791}}, "dielectric_response": {"method": "Perturbation theory in r²SCAN+rVV10 by our DFT code, on a shifted 2×2×2 mesh, with the ions' part from the harmonic modes at Γ. One soft mode can dominate that part in a cell.", "known_error": "These weren't themselves checked against measurements. In 356 oxide cells both constants were a median 2% above those of a method in VASP, whose static constant erred by about 25% against measured oxides. That one was 1.6 to 1.8 times too high for five of nine films with much La or Zr, and only 0.4 to 0.6 of the four highest measured constants, those of Nb₂O₅, SrTa₂O₆, LaLuO₃ and a bismuth borate.", "electronic_dielectric_constant": 3.98, "static_dielectric_constant": 15.7, "mean_born_charges_e": {"Hf": 4.94, "O": -2.33, "Sr": 2.72, "Ta": 5.36, "Zr": 5.08}}, "run_times": ["r²SCAN+rVV10 relaxation, perturbation theory with a field and Allen–Feldman sums in our DFT code (104 atoms): 772 s on 16 vCPUs (AMD EPYC)."]}